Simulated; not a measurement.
{"formula": "CaPdAs", "space_group": "I4_1md", "property": "electric field gradients and quadrupole couplings", "method": {"name": "r²SCAN", "program": "dft", "known_error": "In our tests on 74 crystals, 83 quadrupole couplings of various elements lay typically 10% from the measured ones, and within 25% four times in five, though small ones can be far off."}, "notes": ["The gradients are for atoms at rest. Vzz is the tensor's principal value of largest size. A coupling is the size of eQVzz/h, for the isotope's tabulated quadrupole moment Q (Stone, IAEA, INDC(NDS)-0833, 2021)."], "caution": "Some of these results are doubtful; see the notes after them.", "structure": {"cell": {"a": 4.138, "c": 14.964}, "sites": [["Ca", "4a", 0, 0, 0], ["Pd", "4a", 0, 0, 0.4173], ["As", "4a", 0, 0, 0.5804]], "relaxed_in": "r²SCAN", "starting_structure": "a calculated one from the Open Quantum Materials Database"}, "values": {"sites": {"Ca": {"Vzz_1e21_V_per_m2": -0.43, "asymmetry": 0.95, "isotope": "43Ca", "quadrupole_coupling_size_MHz": 0.419, "highest_NQR_line_MHz": 0.081}, "Pd": {"Vzz_1e21_V_per_m2": null}, "As": {"Vzz_1e21_V_per_m2": -2.78, "asymmetry": 0.71, "Vzz_axis": "at right angles to c", "isotope": "75As", "quadrupole_coupling_size_MHz": 20.9, "highest_NQR_line_MHz": 11.3}}}, "ground_state": {"method": "r²SCAN", "program": "dft", "energy_above_hull_meV_per_atom": 0, "magnetic_order": "none"}, "notes_on_the_results": {"notes": ["In 10²¹ V/m², Vzz comes out as +11.3 (asymmetry 0.12) at Pd. That isn't given as a value, since it's what is left of large parts that cancel, on which our codes have disagreed.", "By Löwdin's projections, As's p orbital along the axis of Vzz holds 1.39 electrons, and the two across it 1.29 each on average. These counts move charge from anions to cations, so they compare only between sites with like neighbours, and to about 0.03 electron. In our tests an imbalance of under 0.2 electron followed the gradient poorly.", "At Ca, a coarser mesh of k-points may change the gradient by up to a quarter, or by 0.04 × 10²¹ V/m² where it is small.", "Where the asymmetry is near 1, Vzz's sign and axis say little."]}, "run_times": {"this_property": ["r²SCAN single point with electric field gradients (6 atoms, 3,087 k-points): 11 s on 16 vCPUs (AMD EPYC).", "r²SCAN single point with electric field gradients (6 atoms, 1,728 k-points): 59 s on 4 vCPUs (Intel Xeon).", "r²SCAN single point (6 atoms, 800 k-points): 20 s on 4 vCPUs (AMD EPYC).", "Together these used 8.2 vCPU-minutes."]}}